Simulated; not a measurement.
{"formula": "Cs2PuBr2Cl4", "space_group": "I4/mmm", "property": "relaxed structure and formation energy", "method": {"name": "r²SCAN+U (U = 1 eV on Pu)", "program": "dft", "known_error": "On 18 oxides and halides of Np and Pu in our tests, each left out of the fit of its elements' energies, it missed measured formation enthalpies by 0.04 eV per atom on average, but, partly against estimated enthalpies, it put some halides 0.05 to 0.27 too low."}, "notes": ["A learned potential took the relaxation's first steps, and DFT finished it. No distortion of lower symmetry was looked for, except any that an order of spins or orbitals brings, so the crystal may be unstable against one.", "The values with spin–orbit coupling rest on a further run, with no atom moved and the spins started along c. All the others leave it out.", "The hull is built from a list of measured and predicted phases of these elements, in the same method. Most of those were relaxed by a learned potential and then loosely by DFT, which in a few left the potential's cell as it was.", "The energies of the metals with a U, and of O₂, F₂ and Cl₂, each have a shift that is fitted to measured formation enthalpies.", "The density takes Pu's mass number as 244.", "The formation energy is relative to bcc Cs, Pu's fitted energy, solid Br₂ and Cl₂'s fitted energy.", "Our list of phases has no other structure of this formula, so none was compared.", "The moments on plutonium are the spins alone, without the orbital moment, which opposes the spin and is usually as large or larger. The real moments on plutonium, and their order, may be quite different, or they may vanish.", "Plutonium has no stable isotope, so this crystal is radioactive.", "Its gap is called direct or indirect in the zone of the magnetic cell, which is twice as large as the crystal's primitive cell and folds its bands.", "The formation energy isn't corrected for spin–orbit coupling.", "In our tests on NpO₂ and PuO₂, the gap in r²SCAN+U was 0.9 to 1.4 eV too narrow (against the measured gaps in McCleskey et al., J. Appl. Phys. 113, 013515, 2013).", "r²SCAN+U can choose the wrong magnetic order, or give one to a crystal that really has none."], "caution": "Some of these results are doubtful; see the notes after them.", "values": {"formation_energy_eV_per_atom": -2.134, "energy_above_hull_meV_per_atom": 3, "band_gap_eV": 1.45, "gap_is_direct": false, "least_direct_gap_eV": 1.53, "density_g_per_cm3": 4.2, "volume_Å3_per_atom": 35.65, "magnetic_order": "antiferromagnetic", "kind_of_order_is_decided_in_this_method": false, "net_moment_μB_per_formula_unit": 0.0, "band_gap_with_spin_orbit_eV": 1.42, "dimensions_of_bonding": 3, "is_polar": false, "nearest_neighbours_Å": {"Pu–Cl": 2.6, "Pu–Br": 2.77, "Cs–Cl": 3.84}, "neighbours": {"Cs": "8 Cl at 3.84 Å and 4 Br at 3.86 Å [CsCl₈Br₄ cuboctahedron]", "Pu": "4 Cl at 2.60 Å and 2 Br at 2.77 Å [PuCl₄Br₂ octahedron]", "Br": "1 Pu at 2.77 Å and 4 Cs at 3.86 Å", "Cl": "1 Pu at 2.60 Å and 4 Cs at 3.84 Å"}, "lowest_mixture_of_other_formulas": [{"formula": "Cs2PuCl6", "space_group": "P-3m1", "share_of_atoms": 0.667, "formation_energy_eV_per_atom": -2.257, "structure_is_from": "the Materials Project"}, {"formula": "Cs2PuBr6", "space_group": "Fm-3m", "share_of_atoms": 0.333, "formation_energy_eV_per_atom": -1.897, "structure_is_by_analogy": true}], "energy_above_that_mixture_meV_per_atom": 3}, "structure": {"cell": {"a": 7.713, "c": 10.787}, "sites": [["Cs", "4d", 0, 0.5, 0.25], ["Pu", "2a", 0, 0, 0], ["Br", "4e", 0, 0, 0.2564], ["Cl", "8h", 0.2383, 0.2383, 0]], "relaxed_in": "r²SCAN+U (U = 1 eV on Pu)", "before_relaxation": {"source": "a calculated one from the Alexandria database", "space_group": "I4/mmm", "cell": {"a": 7.866, "c": 11.001}, "sites": [["Cs", "4d", 0, 0.5, 0.25], ["Pu", "2a", 0, 0, 0], ["Br", "4e", 0, 0, 0.2519], ["Cl", "8h", 0.2334, 0.2334, 0]]}}, "notes_on_the_results": {"notes": ["The magnetic order is undecided, since the lowest states are too close to rank with confidence. The spins lie 7.6 Å or more apart and hardly couple, so they would be paramagnetic at all but the lowest temperatures.", "An order of the f orbitals strains the crystal by up to 1.1% and shifts atoms by up to 0.06 Å, which is averaged out in the structure that is given.", "Occupations of the f shells' natural orbitals, out of 1 for each spin, with U = 1 eV on Pu: Pu, majority 0.99 × 4, 0.21, 0.19, 0.10 and minority 0.12 × 2, 0.10, 0.04 × 2, 0.03, 0.00. These 5f orbitals are found without spin–orbit coupling, which would mix them, so the real states are combinations of them.", "The electrons with a U may settle in several states, and this is the lowest that a search found in this cell. The orbitals with a U have less symmetry than the starting structure, and the atoms were free to follow. An order of f orbitals can distort a crystal far more here than it really does."]}, "run_times": {"relaxation_and_ground_state": ["The learned potential PET-OMat, first guess at the structure, which DFT may not use (9 atoms): 10 s on 4 vCPUs (AMD EPYC).", "r²SCAN+U single point, 13 runs (spin-polarised): from 24 s (9 atoms, 24 k-points, light settings) to 83 s (9 atoms, 3×3×3 k-mesh) on 4 vCPUs (Intel Xeon), summing to 9.1 min.", "r²SCAN+U single point (18 atoms, 18 k-points, spin-polarised, light settings): 33 s on 16 vCPUs (Intel Xeon).", "r²SCAN+U search for the lowest filling of the orbitals, 3 runs (spin-polarised, light settings): from 43 s (18 atoms, 4 k-points) to 3.6 min (9 atoms, 2×2×2 k-mesh) on 4 vCPUs (Intel Xeon), summing to 5.8 min.", "r²SCAN+U relaxation (9 atoms, 3×3×3 k-mesh, spin-polarised, 14 steps): 7.0 min on 4 vCPUs (Intel Xeon).", "r²SCAN+U relaxation, 5 runs (spin-polarised): from 28 s (9 atoms, 3×3×3 k-mesh, 2 steps) to 2.1 min (9 atoms, 3×3×3 k-mesh, 9 steps) on 16 vCPUs (Intel Xeon), summing to 7.0 min.", "r²SCAN+U single point with band energies, 3 runs (18 atoms, spin-polarised): from 23 s (15 k-points, bands at 10 k-points) to 69 s (64 k-points, bands at 60 k-points) on 16 vCPUs (Intel Xeon), summing to 2.3 min.", "r²SCAN+U+SOC single point with band energies (18 atoms, 15 k-points, bands at 10 k-points): 4.4 min on 16 vCPUs (Intel Xeon).", "Together these used 5.3 vCPU-hours."]}}